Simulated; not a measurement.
{"formula": "RaCo3V2O8(OH)2", "space_group": "R-3m", "property": "magnetic ordering temperature, exchange couplings and magnons", "method": {"name": "r²SCAN+U (U = 2.3 eV on Co and 1 eV on V) fit to collinear orders' energies, with a classical Monte Carlo", "program": "The DFT code and UppASD 6.0.2", "known_error": "On oxides and fluorides with a U it was mostly too low, and came within a quarter of the measured ordering temperature for 7 of 9 in our first test but only 1 of 11 in a second, where it gave 0.1 to 2 times the measured one, and it was far too high for a ferromagnetic iodide."}, "notes": ["These values belong to the calculated collinear order, which may well not be the real one, and another order would have others.", "The couplings are from the energies of collinear orders, with the relaxed crystal held. 11 runs were made, in cells of up to 36 atoms. The k-meshes have 24 to 48 points.", "The Curie–Weiss temperature is much rougher than an ordering temperature, and can have the wrong sign where couplings compete.", "With the same couplings, quantum spins S would have mean-field and Curie–Weiss temperatures (S + 1)/S times as large as these classical ones.", "With a U the couplings and magnons may still be too strong. Classical spins order too low, which can hide that in the temperature.", "The values leave out spin–orbit coupling.", "The remaining notes are on the crystal's structure and ground state.", "Nearly all the compounds of Ra from which the hull is built are copies of like elements' compounds, so a missing competing phase is likelier than usual.", "In our tests on oxides, the gap in r²SCAN with a U missed measured ones by 0.5 eV on average, and was about as often too wide as too narrow.", "r²SCAN+U can choose the wrong magnetic order, or give one to a crystal that really has none."], "caution": "Some of these results are doubtful; see the notes after them.", "structure": {"cell": {"a": 5.927, "c": 21.297}, "sites": [["Ra", "3a", 0, 0, 0], ["Co", "9d", 0.5, 0, 0.5], ["V", "6c", 0, 0, 0.415], ["O", "6c", 0, 0, 0.213], ["O", "6c", 0, 0, 0.3366], ["O", "18h", 0.1612, 0.8388, 0.5595], ["H", "6c", 0, 0, 0.2594]], "relaxed_in": "r²SCAN+U (U = 2.3 eV on Co and 1 eV on V)", "starting_structure": "a guess, made by putting other elements into another crystal's structure, with its cell estimated from like compounds, by learned potentials and a fit to DFT's volumes"}, "values": {"curie_temperature_K": null}, "ground_state": {"method": "r²SCAN+U", "program": "dft", "energy_above_hull_meV_per_atom": 0, "magnetic_order": "ferrimagnetic", "kind_of_order_is_decided_in_this_method": false}, "notes_on_the_results": {"notes": ["The fit is too poor for any of the figures below to be given as a value. Such a misfit comes from couplings of more than two spins, from orbitals that are filled differently in different orders, or from longer couplings than could be fitted.", "They are fitted to E = −Σ J e·e over pairs of unit vectors, so a positive J favours parallel spins. There are 5 couplings, out to 7.3 Å, which take in those of longer bonds. Of the couplings, 4 are too small to tell from none, and taken as none. The fit misses the energies by 1.1 meV per spin, where those energies span 4.3 meV per spin. The spins are Co 3.0 μB, by the orders' net moments.", "The chief couplings in meV, each with the first atom's number of such neighbours and how their spins lie: Co–Co −1.21 (4 at 2.96 Å, 67% opposed).", "All of one atom's couplings add up to: Co +1.61 meV. In such a sum each counts as positive where it favours this order. In the model, parallel spins lie 3.2 meV per spin above this order, with the structure held.", "Cooled in UppASD, the model ends in a spiral or canted state, 0.40 meV per spin below this order. That gain is 33.3% of the cooled state's energy. In that state the Co–Co pairs at 2.96 Å that are parallel in this order have a mean cosine of −0.50, and the Co–Co pairs at 2.96 Å that are opposed in this order have a mean cosine of −0.50. The gain is under twice what the fit misses its own energies by, so it doesn't show which state is really lower.", "In a classical Monte Carlo (UppASD) the cooled state orders at 0.21 K, against 9.4 K in mean field. That state isn't the collinear order that was calculated. In one direction its order has next to no stiffness, since its layers or chains are hardly coupled or since couplings cancel, and a lone layer or chain of such spins never quite orders. So the Monte Carlo's figure is only an estimate: the temperature at which the order spreads across the finite sample that was simulated, or across one of its layers. Whether and where the real crystal orders would depend on its anisotropy and on quantum fluctuations, which are left out. The Curie–Weiss temperature is −19 K for these classical spins. In a ferrimagnet the Curie–Weiss temperature describes only the susceptibility far above the transition, and says little about the transition itself.", "The remaining notes are on the crystal's structure and ground state.", "The magnetic order is undecided, since most of the net moment is that of Co spins, alone or in chains or layers, on which the other spins' couplings largely cancel, and no order was obtained that differs only in that these alternate."]}, "run_times": {"this_property": ["r²SCAN+U single point, 2 runs (18 atoms, 48 k-points, spin-polarised): 65 to 93 s each on 4 vCPUs (Intel Xeon).", "r²SCAN+U single point, 9 runs (36 atoms, 24 k-points, spin-polarised): 52 s to 8.2 min each on 16 vCPUs, summing to 26 min.", "UppASD, classical Heisenberg Monte Carlo temperature scan with the model's ground state (3 spins and 6 couplings per cell, supercells of some thousands of spins): 97 s on 16 vCPUs (AMD EPYC).", "Together these used 7.6 vCPU-hours."]}}